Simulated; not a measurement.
{"material": "amorphous Hf₀.₈Ti₀.₂O₂ on monolayer MoS₂", "family": "amorphous insulators on monolayer channels", "design": {"channel": "MoS2", "host": "Hf", "guest": "Ti", "share": 0.2, "nitrogen": 0}, "what": "one cell of amorphous Hf₀.₈Ti₀.₂O₂", "formula": "Hf28Ti7O70", "method": "Quenched from the melt with the learned potential PET-MAD, which also gave the vibrations, and relaxed with its cell in r²SCAN (our DFT code). The gap with vibrations is from one snapshot, so its difference from the gap at rest is noisy. A gap is at Γ. It passes over one filled level for every 20 anions, and up to as many empty ones that are spread over fewer than ten atoms. The optical permittivity is from r²SCAN in VASP.", "check_against_measurements": {"summary": "This method failed its check, against 20 barriers for holes by photoemission on MoS₂ and WS₂ of one or more layers. A change of insulator was 1.31 eV off (root mean square), where 0.5 was allowed and predicting no change gives 1.28. The values were 1.0 eV off, and the worst, one each of TiO₂ and ZnO, 2.5 eV. Three changes of channel on silica were 0.95 eV off, against 0.57. Six conduction edges by internal photoemission were from 0.4 eV too low to 1.4 eV too high. These figures are from before hydrogen was tethered to the anions in the melt. The channel's gap, which the barrier for electrons subtracts, is unchecked, as are the density, the permittivity and the bonds.", "properties": {}}, "caveats": ["By our own rule, a cell is partly crystallised if its cations' strongest Bragg peak is over half a perfect crystal's. Glassy ones have 0.15 to 0.4 of it, and some lie between.", "The hybrid's gaps of these glasses can miss those of real films by about 2 eV either way. Silica's is 9.9 eV against a measured 8.9 (Afanas'ev and Stesmans, 2000)."], "quench_ps": 13.8, "partly_crystallised": false, "density_g_cm3": 7.473, "optical_permittivity_zz": 4.052, "gap_ev": {"r2scan": 4.098, "hse06": 5.348, "dielectric_dependent_pbe0": 6.092, "dielectric_dependent_pbe0_with_vibrations": 5.741}, "cations": {"Hf": {"anions_around": 6.179, "median_bond_angstrom": 2.109}, "Ti": {"anions_around": 4.857, "median_bond_angstrom": 1.872}}, "largest_force_left_ev_angstrom": 0.046, "structure_from_learned_potential": {"lattice_angstrom": [[11.268, 0.0, 0.0], [0.0, 11.268, 0.0], [0.0, 0.0, 11.268]], "sites_fractional": [["O", 0.1718, 0.4651, 0.3117], ["O", 0.4538, 0.0985, 0.3879], ["O", 0.3105, 0.3124, 0.445], ["O", 0.766, 0.6915, 0.4553], ["O", 0.7263, 0.459, 0.2625], ["O", 0.842, 0.7313, 0.7009], ["Hf", 0.9329, 0.2148, 0.9417], ["Hf", 0.5451, 0.4945, 0.2536], ["Hf", 0.3984, 0.0044, 0.9601], ["Hf", 0.6181, 0.0303, 0.3446], ["Hf", 0.2992, 0.1331, 0.4888], ["Hf", 0.6966, 0.7907, 0.5885], ["Hf", 0.7576, 0.3968, 0.0741], ["O", 0.2966, 0.7318, 0.4234], ["O", 0.9348, 0.3514, 0.0546], ["O", 0.9439, 0.5306, 0.3483], ["Hf", 0.9876, 0.7751, 0.6104], ["O", 0.3203, 0.766, 0.7172], ["O", 0.716, 0.1493, 0.4338], ["Hf", 0.0172, 0.4397, 0.1999], ["O", 0.6388, 0.947, 0.5051], ["O", 0.4232, 0.2183, 0.6102], ["Ti", 0.4841, 0.4491, 0.9362], ["Hf", 0.7237, 0.3544, 0.7481], ["O", 0.102, 0.2625, 0.8707], ["O", 0.6671, 0.179, 0.7039], ["O", 0.8106, 0.3659, 0.4744], ["O", 0.3852, 0.4013, 0.2171], ["O", 0.0622, 0.8627, 0.4664], ["O", 0.0895, 0.8609, 0.7317], ["Ti", 0.0674, 0.9314, 0.8792], ["Hf", 0.6801, 0.1056, 0.069], ["O", 0.3571, 0.9575, 0.5526], ["Hf", 0.2943, 0.5971, 0.3019], ["O", 0.086, 0.9586, 0.2027], ["O", 0.8608, 0.9046, 0.5489], ["O", 0.993, 0.0634, 0.8406], ["O", 0.9241, 0.1161, 0.5891], ["Hf", 0.806, 0.6354, 0.292], ["O", 0.8389, 0.4888, 0.6793], ["O", 0.3106, 0.1206, 0.0741], ["O", 0.1958, 0.1002, 0.6499], ["O", 0.0326, 0.6189, 0.5655], ["Hf", 0.9479, 0.4665, 0.5301], ["O", 0.9762, 0.598, 0.868], ["O", 0.6243, 0.7226, 0.7466], ["O", 0.3343, 0.4076, 0.9676], ["Hf", 0.0596, 0.1489, 0.2491], ["O", 0.2926, 0.9408, 0.3479], ["O", 0.4331, 0.9892, 0.7783], ["Hf", 0.2411, 0.265, 0.9807], ["O", 0.6139, 0.406, 0.6217], ["O", 0.7532, 0.2395, 0.9621], ["Ti", 0.9768, 0.012, 0.4649], ["O", 0.0004, 0.8479, 0.0007], ["O", 0.7462, 0.4698, 0.8916], ["O", 0.5472, 0.3335, 0.8365], ["O", 0.5149, 0.7495, 0.5477], ["O", 0.5723, 0.3489, 0.3762], ["O", 0.5112, 0.8688, 0.3116], ["Hf", 0.2769, 0.9334, 0.7107], ["O", 0.7935, 0.7123, 0.9406], ["O", 0.7133, 0.9375, 0.7281], ["O", 0.3454, 0.1775, 0.8669], ["O", 0.5771, 0.4443, 0.0751], ["O", 0.5554, 0.0934, 0.9405], ["Hf", 0.9668, 0.6655, 0.0351], ["Hf", 0.371, 0.0456, 0.2273], ["Hf", 0.5125, 0.7795, 0.1509], ["Ti", 0.7291, 0.3052, 0.3572], ["O", 0.394, 0.5134, 0.6344], ["O", 0.5513, 0.8445, 0.9858], ["Hf", 0.4932, 0.172, 0.7677], ["Ti", 0.4144, 0.839, 0.4525], ["O", 0.7814, 0.9685, 0.9923], ["Hf", 0.6944, 0.8441, 0.8809], ["O", 0.473, 0.5907, 0.8737], ["Hf", 0.4533, 0.6568, 0.7082], ["O", 0.1801, 0.7044, 0.2236], ["O", 0.1514, 0.2958, 0.1482], ["O", 0.2485, 0.1627, 0.294], ["Hf", 0.4658, 0.394, 0.5298], ["O", 0.9684, 0.287, 0.2956], ["O", 0.7255, 0.2464, 0.186], ["Hf", 0.1543, 0.8437, 0.3147], ["O", 0.0872, 0.5543, 0.0849], ["O", 0.6374, 0.6655, 0.2212], ["O", 0.8604, 0.548, 0.1228], ["O", 0.9, 0.7658, 0.2011], ["O", 0.7309, 0.9801, 0.2088], ["O", 0.8892, 0.2666, 0.7702], ["Ti", 0.2659, 0.3322, 0.2856], ["O", 0.2279, 0.9568, 0.8933], ["O", 0.0588, 0.3452, 0.5891], ["O", 0.444, 0.5361, 0.3971], ["Hf", 0.7504, 0.0613, 0.603], ["Hf", 0.9004, 0.9404, 0.1458], ["Hf", 0.0482, 0.2084, 0.6922], ["O", 0.9176, 0.0347, 0.3207], ["O", 0.1083, 0.1011, 0.4348], ["O", 0.4174, 0.6343, 0.1763], ["O", 0.5376, 0.0853, 0.1793], ["O", 0.9593, 0.1089, 0.0905], ["O", 0.3756, 0.9016, 0.1132], ["Ti", 0.8322, 0.5982, 0.811]]}, "structure_after_r2scan": {"lattice_angstrom": [[11.434, 0.131, -0.17], [0.131, 11.281, 0.082], [-0.17, 0.082, 11.121]], "sites_fractional": [["O", 0.1694, 0.4671, 0.3114], ["O", 0.4554, 0.0987, 0.3884], ["O", 0.3104, 0.3143, 0.4419], ["O", 0.7664, 0.6913, 0.454], ["O", 0.7224, 0.4597, 0.2611], ["O", 0.8454, 0.7284, 0.698], ["Hf", 0.9326, 0.2154, 0.9431], ["Hf", 0.5421, 0.498, 0.2498], ["Hf", 0.4017, 0.0109, 0.9614], ["Hf", 0.6183, 0.0305, 0.3448], ["Hf", 0.3017, 0.134, 0.4893], ["Hf", 0.7004, 0.789, 0.5887], ["Hf", 0.7547, 0.3991, 0.072], ["O", 0.3029, 0.7308, 0.4181], ["O", 0.9297, 0.3507, 0.056], ["O", 0.9394, 0.5273, 0.3506], ["Hf", 0.9907, 0.7724, 0.6156], ["O", 0.3263, 0.7659, 0.7117], ["O", 0.7141, 0.1486, 0.4348], ["Hf", 0.0131, 0.4388, 0.2015], ["O", 0.6459, 0.9469, 0.5053], ["O", 0.4241, 0.2175, 0.6077], ["Ti", 0.4801, 0.4483, 0.9316], ["Hf", 0.7221, 0.3508, 0.7497], ["O", 0.0987, 0.2612, 0.8718], ["O", 0.668, 0.1751, 0.7043], ["O", 0.8115, 0.3623, 0.4733], ["O", 0.3734, 0.4157, 0.2149], ["O", 0.0661, 0.8571, 0.4713], ["O", 0.0943, 0.8585, 0.7367], ["Ti", 0.0754, 0.9291, 0.8847], ["Hf", 0.6814, 0.1073, 0.07], ["O", 0.3587, 0.9578, 0.5537], ["Hf", 0.2927, 0.5949, 0.2928], ["O", 0.084, 0.9558, 0.2051], ["O", 0.8665, 0.904, 0.5504], ["O", 0.9985, 0.0617, 0.8447], ["O", 0.9277, 0.113, 0.5902], ["Hf", 0.8027, 0.6342, 0.29], ["O", 0.8323, 0.4875, 0.6802], ["O", 0.3111, 0.1273, 0.0742], ["O", 0.1978, 0.101, 0.651], ["O", 0.0288, 0.6153, 0.5695], ["Hf", 0.9427, 0.4664, 0.5341], ["O", 0.9677, 0.5956, 0.8697], ["O", 0.6315, 0.7187, 0.7488], ["O", 0.3317, 0.4128, 0.9598], ["Hf", 0.0637, 0.1463, 0.2493], ["O", 0.2939, 0.9427, 0.3459], ["O", 0.432, 0.9903, 0.7798], ["Hf", 0.2427, 0.2701, 0.9764], ["O", 0.6148, 0.4007, 0.6161], ["O", 0.7534, 0.2403, 0.9599], ["Ti", 0.9811, 0.0095, 0.4674], ["O", 0.0021, 0.8463, 0.0017], ["O", 0.74, 0.471, 0.8921], ["O", 0.5466, 0.3338, 0.8338], ["O", 0.5204, 0.7504, 0.5464], ["O", 0.5682, 0.349, 0.3703], ["O", 0.5108, 0.8712, 0.3129], ["Hf", 0.2786, 0.9332, 0.7118], ["O", 0.7927, 0.7147, 0.9425], ["O", 0.7175, 0.9339, 0.7284], ["O", 0.35, 0.1828, 0.8664], ["O", 0.5718, 0.4388, 0.0747], ["O", 0.5601, 0.0919, 0.937], ["Hf", 0.9623, 0.6671, 0.036], ["Hf", 0.3722, 0.0481, 0.2283], ["Hf", 0.5076, 0.7821, 0.151], ["Ti", 0.7238, 0.3056, 0.3572], ["O", 0.4007, 0.5131, 0.6359], ["O", 0.5502, 0.8478, 0.9876], ["Hf", 0.4969, 0.1722, 0.7679], ["Ti", 0.4144, 0.8396, 0.4516], ["O", 0.7802, 0.9678, 0.9954], ["Hf", 0.6912, 0.8468, 0.8843], ["O", 0.4764, 0.5941, 0.8749], ["Hf", 0.4594, 0.6573, 0.7051], ["O", 0.1739, 0.707, 0.2236], ["O", 0.1508, 0.2962, 0.1421], ["O", 0.2487, 0.1634, 0.2957], ["Hf", 0.4643, 0.3946, 0.5262], ["O", 0.9804, 0.2854, 0.2993], ["O", 0.7246, 0.2472, 0.187], ["Hf", 0.1589, 0.8433, 0.3212], ["O", 0.0819, 0.5526, 0.0876], ["O", 0.6327, 0.665, 0.2207], ["O", 0.8578, 0.5472, 0.1229], ["O", 0.8937, 0.7643, 0.2001], ["O", 0.7335, 0.9839, 0.2132], ["O", 0.8871, 0.2628, 0.7678], ["Ti", 0.2619, 0.3353, 0.281], ["O", 0.2343, 0.9583, 0.8953], ["O", 0.0555, 0.3437, 0.5925], ["O", 0.4438, 0.537, 0.3954], ["Hf", 0.7557, 0.0604, 0.6043], ["Hf", 0.9001, 0.9399, 0.1493], ["Hf", 0.0489, 0.2046, 0.694], ["O", 0.9199, 0.0355, 0.3215], ["O", 0.112, 0.0935, 0.4344], ["O", 0.414, 0.6394, 0.1715], ["O", 0.5363, 0.0837, 0.1738], ["O", 0.9549, 0.1084, 0.0929], ["O", 0.3736, 0.9056, 0.1133], ["Ti", 0.8248, 0.5986, 0.8098]]}, "run_times": ["r²SCAN and HSE06 on the channel in our DFT code, 2 runs (3 to 12 atoms): 8 to 30 s each on 16 vCPUs (AMD EPYC, Intel Xeon).", "melt, quench and vibrations of the glass with PET-MAD, 6 runs (105 atoms): 1,038 to 2,885 s each on 4 vCPUs (AMD EPYC, Intel Xeon).", "r²SCAN relaxation of the glass in our DFT code, 6 runs (105 atoms): 262 to 854 s each on 16 vCPUs (AMD EPYC, Intel Xeon).", "levels of the glass in our DFT code, once with HSE06 and twice with dielectric-dependent PBE0, 6 runs (105 atoms): 416 to 771 s each on 16 vCPUs (AMD EPYC, Intel Xeon).", "melt and quench of the film with PET-MAD, 16 runs (117 atoms): 1,261 to 2,644 s each on 4 vCPUs (AMD EPYC).", "relaxation of the sheet on the film with PET-MAD and D3, 16 runs (153 atoms): 411 to 846 s each on 4 vCPUs (AMD EPYC).", "r²SCAN+rVV10 relaxation of the stack in our DFT code, 16 runs (153 atoms): 72 to 217 s each on 16 vCPUs (AMD EPYC, Intel Xeon)."]}